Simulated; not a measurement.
{"formula": "Rb2TlGaBr4", "space_group": "P2/m", "property": "refractive index and optical absorption", "method": {"name": "r²SCAN+rVV10 by independent particles, moved to HSE06's gap, without excitons, local fields, phonons or spin–orbit coupling", "program": "dft", "known_error": "In our tests on 54 crystals with direct gaps over 1.2 eV, it missed the refractive index measured below the gap by 3% on average, while Abbe numbers were about a quarter too high, and absorption near the edge was often only half the measured."}, "notes": ["If p, d or f levels of Tl form a band edge, spin–orbit coupling mixes them, which can brighten a weak or forbidden transition, though not one that parity forbids, and can shrink the spread between polarisations.", "The onsets share the error of HSE06's gap. In our tests on 150 semiconductors to which it gave 1 to 4 eV, HSE06 missed the measured gap by 0.3 eV on average, and was up to about 1 eV too narrow in ionic ones.", "In our tests on five halides of Tl or Pb, HSE06's gap with the coupling was 0.4 to 1.0 eV narrower than the measured one.", "Coordinates of k are in the reciprocal axes of the conventional cell.", "The remaining notes are on the crystal's structure and ground state.", "Without spin–orbit coupling, the gap in r²SCAN+rVV10 of a halide of Tl or Pb is typically about 10% too narrow."], "caution": "Some of these results are doubtful; see the notes after them.", "structure": {"cell": {"a": 8.099, "b": 4.703, "c": 8.151, "beta": 109.55}, "sites": [["Rb", "1a", 0, 0, 0], ["Rb", "1f", 0, 0.5, 0.5], ["Tl", "1e", 0.5, 0.5, 0], ["Ga", "1g", 0.5, 0, 0.5], ["Br", "2m", 0.263, 0, 0.7454], ["Br", "2n", 0.2683, 0.5, 0.2643]], "relaxed_in": "r²SCAN+rVV10", "starting_structure": "a calculated one from the Alexandria database"}, "values": {"refractive_index_at_long_wavelengths": 1.89, "electronic_permittivity": 3.57, "refractive_index_at_589_nm": 1.95, "refractive_index_at_589_nm_by_polarisation": {"perpendicular to the bc plane": 1.94, "along b": 1.96, "along c": 1.96}, "birefringence_at_long_wavelengths": 0.02, "birefringence_at_589_nm": 0.022, "abbe_number": 20, "onset_of_direct_absorption_at_1_per_μm_eV": 4.09, "onset_above_band_gap_eV": 0.29, "onset_of_direct_absorption_at_10_per_μm_eV": 4.64, "direct_absorption_at_589_nm_per_μm": 0, "efficiency_of_an_ideal_solar_cell_0.5_μm_thick_by_direct_absorption_percent": 0.0}, "ground_state": {"method": "r²SCAN+rVV10", "program": "dft", "energy_above_hull_meV_per_atom": 96, "magnetic_order": "none"}, "notes_on_the_results": {"notes": ["Every transition is moved up by 0.55 eV, which makes the least direct gap 3.89 eV, as in HSE06. The band gap in HSE06 is 3.81 eV, and without phonons nothing is absorbed between the two.", "The transition across r²SCAN+rVV10's least direct gap, at the zone-boundary point k = (0.5, 0, 0), is weak: its Kane energy 2|p|²/m is 0.50 eV, as a mean over polarisations. The first transition at that point whose mean Kane energy is 1 eV or more lies 1.04 eV higher.", "Some polarisation reaches 1 per μm at 3.96 eV, and at 4.43 eV all of them do, a spread of 0.47 eV. The first polarisation lies perpendicular to the bc plane and the last along b, 90° apart.", "Up to 11 eV, the mean ε₂, smoothed by 0.1 eV, has peaks of 8.0 at 6.0 eV and 5.3 at 7.2 eV.", "Spin–orbit coupling, which is left out, narrows the least direct gap by 0.10 eV, and may move the onsets by as much."]}, "run_times": {"this_property": ["HSE06 single point with band energies (8 atoms, 16 k-points, bands at 2 k-points): 12 s on 16 vCPUs (Intel Xeon).", "r²SCAN+rVV10 single point with independent-particle optics (8 atoms, 54 k-points, 86 bands, k·p interpolation between the k-points): 58 s on 4 vCPUs (Intel Xeon).", "r²SCAN+rVV10 single point with independent-particle optics (8 atoms, 54 k-points, 1 k-point for the optics, 21 empty bands): 35 s on 4 vCPUs (Intel Xeon).", "Together these used 9.4 vCPU-minutes."]}}